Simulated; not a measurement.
{"formula": "BaGa2Se4", "space_group": "Cccm", "property": "point defect", "of": {"defect": "La on Ba's site"}, "method": {"name": "HSE06 supercell at one k-point, with the atoms held where r²SCAN+rVV10 left them after a search in PBEsol, and corrected for its size", "program": "VASP 6.6.1, with our DFT code for the band gap and the permittivities, and pydefect 0.10.1 for the correction"}, "notes": ["Charges from +1 to −1 were calculated, in a supercell of 56 atoms whose images lie 12.5 Å apart. There, at one mean-value k-point, away from Γ, VASP relaxed eleven defect structures with PBEsol, and then, with r²SCAN+rVV10, the best at each charge that the defect held. A relaxation stops, often at its first step in the second functional, once it is predicted to gain under 4 meV more in the first or 8 meV in the second, and that gain is counted. One that runs out of steps may have up to 50 meV left. The size correction (after Kumagai and Oba) uses a static permittivity of 8.0 to 10.9 by axis.", "Only the nearest neighbours are listed, so longer bonds may be left out.", "The remaining notes are on the crystal's structure and ground state.", "The gap in r²SCAN+rVV10 is typically 20 to 30% too narrow, by our tests."], "caution": "Some of these results are doubtful; see the notes after them.", "values": {"host_band_gap_eV": 2.81, "stable_charges": null, "transition_levels": [{"charges": "+1/0", "above_valence_band_eV": null, "below_conduction_band_eV": null}]}, "structure": {"cell": {"a": 6.269, "b": 11.285, "c": 11.334}, "sites": [["Ba", "4a", 0, 0, 0.25], ["Ga", "8l", 0.0007, 0.2573, 0], ["Se", "8k", 0.25, 0.25, 0.163], ["Se", "8l", 0.2405, 0.9131, 0]], "relaxed_in": "r²SCAN+rVV10", "starting_structure": "a calculated one from the Materials Project"}, "ground_state": {"method": "r²SCAN+rVV10", "program": "our DFT code", "energy_above_hull_meV_per_atom": 0, "magnetic_order": "none"}, "notes_on_the_results": {"notes": ["VASP then ran HSE06 on three of the defect's structures and on the perfect cell, with the atoms held. Those are the states that were stable in r²SCAN or might become so, with any other spin that lay lowest in PBEsol but that neither of the two could hold, and the hybrid hasn't tested any other charge. The valence-band top is the perfect cell's highest level, moved by r²SCAN's step from its k-point to the true top, and the gap of 2.8 eV is HSE06's by our DFT code.", "The study in r²SCAN has these doubts. At a charge of 0 the electron settles on La, whose empty 4f levels r²SCAN puts too low, so that charge's energy and levels aren't settled. The hybrid ran only on its structures, so a level beside a charge of 0 isn't settled here either.", "As the Fermi level rises through the gap, the defect's charge seems to go from +1 to 0. (+1/0) is shallow: no deeper state of its electron was found, and a hydrogen-like model with a calculated band mass of 0.37 free-electron masses binds it by roughly 0.062 eV. No negative state was found to be stable in the gap (but no starting structure put a second electron into the first one's distortion).", "Counting from the valence-band top, the study from r²SCAN+rVV10's energies, in the same gap, has (+1/0) at 2.67 eV. That study's energy at a charge of 0 isn't plain r²SCAN's, whose self-interaction tends to spread a carrier. The trapped electron's energy is taken from its orbital, as calculated in the same structure without that carrier. Not all of that study's levels are settled.", "At a charge of +1, it has 8 Se at 3.19 to 3.24 Å and 4 Ga at 3.98 Å, where Ba had 8 Se at 3.37 Å and 4 Ga at 4.06 Å.", "Where La has a partly filled d or f shell, its levels are less sure, since its structures and spins come from semilocal functionals, and a hybrid too can misplace such a shell. At a charge of −1 the extra electrons spread widely from each of the search's usual starting structures that settled in PBEsol, whose conduction band lies too low. So four distorted starting structures were relaxed again at a k-point where that band lies 0.30 eV higher. None gave a settled structure with those electrons localised in the gap. A DX centre isn't ruled out.", "HSE06 often makes so wide a gap too narrow, by a few tenths of an eV or, in the widest, by over 2 eV, so levels may lie further from one edge or both than is given, and one just inside the true gap may be missed."], "on_the_method": {"known_error": "Twenty donors' levels were 0.13 eV from measured ones on average, but the eight deeper than 0.1 eV were 0.3 off and the worst 1.2."}}, "run_times": {"this_property": ["Our DFT code, r²SCAN single point, 2 runs (14 atoms): 8 s (24 k-points) and 24 s (108 k-points) on 4 vCPUs.", "Our DFT code, r²SCAN single point with band energies, 3 runs (14 atoms, 24 k-points): from 9 s (bands at 6 k-points) to 20 s (bands at 50 k-points) on 4 vCPUs, summing to 45 s.", "Our DFT code, HSE06 single point with band energies (14 atoms, 24 k-points, bands at 2 k-points): 2.6 min on 16 vCPUs (Intel Xeon).", "Our DFT code, r²SCAN single point with band energies (14 atoms, 75 k-points, bands at 4 k-points): 24 s on 4 vCPUs (Intel Xeon).", "Our DFT code, r²SCAN DFPT Γ-point phonons, permittivity and Born charges with their ground state (14 atoms, 48 k-points, further k-points of its own for the field's response): 2.1 min on 16 vCPUs (Intel Xeon).", "pydefect, finite-size charge corrections, 19 runs: 2 to 3 s each on 4 vCPUs, summing to 43 s.", "Its runs, timed or not, include those on the perfect crystal, and the semilocal search for the defect's structures."]}}